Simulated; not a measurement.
{"formula": "Ni2Bi3", "space_group": "R-3c", "property": "electric field gradients and quadrupole couplings", "method": {"name": "r²SCAN", "program": "our DFT code", "known_error": "In our tests on 74 crystals, 83 quadrupole couplings of various elements lay typically 10% from the measured ones, and within 25% four times in five, though small ones can be far off."}, "notes": ["The gradients are for atoms at rest. Vzz is the tensor's principal value of largest size. A coupling is the size of eQVzz/h, for the isotope's tabulated quadrupole moment Q (Stone, IAEA, INDC(NDS)-0833, 2021, and for Bi arXiv:2503.19488). The gradients are calculated with harder PAW data than usual, which can change the gradients at elements other than Bi by about a tenth.", "Spin–orbit coupling is left out, which can move the gradients at and beside Bi. In our tests it moved some heavy elements' by next to nothing, and Bi's in Bi₂Se₃ by over half.", "The gradient at Ni is less sure than the known error says. In our repeats of gradients over 0.3 × 10²¹ V/m² that passed our other checks, our DFT code's and VASP's sizes differed by over a quarter at 17 of 48 sites of Ni and 12 of 44 of Ir, against 4% of all others."], "caution": "Some of these results are doubtful; see the notes after them.", "values": {"sites": {"Ni": {"Vzz_1e21_V_per_m2": -1.39, "asymmetry": 0.0, "isotope": "61Ni", "quadrupole_coupling_size_MHz": 5.44, "highest_NQR_line_MHz": 2.72}, "Bi": {"Vzz_1e21_V_per_m2": 39.7, "asymmetry": 0.31, "Vzz_axis": "at 89° to its shortest bond (to Ni)", "isotope": "209Bi", "quadrupole_coupling_size_MHz": 405, "highest_NQR_line_MHz": 67.0}}}, "structure": {"cell": {"a": 6.86, "c": 16.314}, "sites": [["Ni", "12c", 0, 0, 0.1677], ["Bi", "18e", 0.3416, 0, 0.25]], "relaxed_in": "r²SCAN", "starting_structure": "a calculated one from the Alexandria database"}, "ground_state": {"method": "r²SCAN", "program": "our DFT code", "energy_above_hull_meV_per_atom": 34, "magnetic_order": "none"}, "notes_on_the_results": {"notes": ["By Löwdin's projections, Bi's p orbital along the axis of Vzz holds 1.01 electrons, and the two across it 1.15 each on average. These counts move charge from anions to cations, so they compare only between sites with like neighbours, and to about 0.03 electron. In our tests an imbalance of under 0.2 electron followed the gradient poorly.", "At Ni, a coarser mesh of k-points may change the gradient by up to a quarter, or by 0.04 × 10²¹ V/m² where it is small."]}, "run_times": {"this_property": ["Our DFT code, r²SCAN single point with electric field gradients, 2 runs (10 atoms, 800 eV cutoff): 42 s (1,024 k-points) and 54 s (12×12×12 k-mesh) on 16 vCPUs (AMD EPYC).", "Our DFT code, r²SCAN single point (10 atoms, 432 k-points): 30 s on 4 vCPUs (AMD EPYC).", "Together these used 28 vCPU-minutes."]}}